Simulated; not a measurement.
{"formula": "NaCdPO4", "space_group": "Pnma", "property": "band gap", "method": {"name": "HSE06, without phonons or spin–orbit coupling, but for the values that name the coupling", "program": "dft"}, "values": {"band_gap_eV": 4.9, "gap_type": "direct", "valence_top_at": "Γ", "conduction_bottom_at": "Γ", "least_direct_gap_eV": 4.9, "band_gap_with_spin_orbit_eV": 4.89}, "structure": {"cell": {"a": 10.859, "b": 6.512, "c": 5.042}, "sites": [["Na", "4a", 0, 0, 0], ["Cd", "4c", 0.2149, 0.25, 0.4824], ["P", "4c", 0.3975, 0.25, 0.9302], ["O", "4c", 0.0306, 0.25, 0.677], ["O", "4c", 0.3946, 0.25, 0.2339], ["O", "8d", 0.1698, 0.5615, 0.3064]], "relaxed_in": "r²SCAN", "starting_structure": "a measured one from the Crystallography Open Database"}, "ground_state": {"method": "r²SCAN", "program": "dft", "energy_above_hull_meV_per_atom": 0, "band_gap_eV": 3.75, "magnetic_order": "none"}, "notes_on_the_results": {"notes": ["The gap with spin–orbit coupling is HSE06's, less the 0.01 eV that the coupling takes from the gap in r²SCAN on this structure.", "The remaining notes are on the crystal's structure and ground state.", "The crystal's relaxation began in space group Pna2_1 with 28 atoms in the primitive cell, and ended within 0.03 Å of the higher symmetry of space group Pnma."], "on_the_method": {"known_error": "In our tests on crystals other than halides to which it gave 4 to 6 eV, HSE06 missed 14 measured band gaps by 0.4 eV on average, nearly always too narrow, and 28 edges of absorption by as much, either way."}}, "run_times": {"this_property": ["HSE06 single point with band energies (28 atoms, 18 k-points, bands at 6 k-points): 56 s on 16 vCPUs (AMD EPYC).", "r²SCAN+SOC single point with band energies (28 atoms, 36 k-points, with a search for the band edges over many further k-points): 41 s on 16 vCPUs (AMD EPYC).", "Together these used 26 vCPU-minutes.", "Of these, the runs added for a study of the band edges with spin–orbit coupling (methods run: r²SCAN+SOC) used 11 vCPU-minutes.", "A calculation may also rest on runs that weren't added for it."]}}